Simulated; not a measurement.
{"step": "CH3CH2OH* → CH3CHOH* + H*", "covered_by": "(MeCp)*, 3 in the cell, or 1.9 a nm²", "abbreviations": {"MeCp": "methylcyclopentadienyl, C6H7"}, "face": "Ir(111)", "about": "Part of a network of reactions for the thermal atomic layer deposition of Ir on itself. The slab was cut from the crystal at rev-vdW-DF2's lattice (a = 3.859 Å), and is 11.1 Å thick, with its lowest 67% of atoms held. In rev-vdW-DF2's tests of this slab with Cl, CO and an adatom, a finer k-mesh than the energies' moved an energy of adsorption by up to 0.02 eV (1.0%), a wider cell (where the site was the same) by 0.05 eV (2.3%), and more held layers by 0.06 eV (2.9%), where the percentages are of those energies' mean size.", "method": "Plane-wave PAW DFT in our DFT code. rev-vdW-DF2 made the structures and vibrations, from starts that learned potentials proposed, and r²SCAN+rVV10, optB88-vdW and RPBE are single points on those structures. optB88-vdW is close kin to rev-vdW-DF2, so their agreement shows little. RPBE has no dispersion, so it binds large fragments too weakly, to the slab and to each other. A star marks what is adsorbed. Energies are electronic, with no zero-point energy unless they say so. PET-MAD ran with D3 dispersion. The slab is Ir150, with its lowest 100 atoms held, in a cell of 1.61 nm² by 30 Å, with a dipole correction. Its k-mesh is 2×2 shifted for structures and 3×3 shifted for energies, which are extrapolated from a Gaussian smearing of 0.2 eV. Each energy had a search for lower electronic states. rev-vdW-DF2's also tested for a magnet, and the other methods have spin only where it found one. In a bond or a structure the slab's atoms are marked (s) and the layer's (l), and z is from the slab's highest atom under the layer alone. Atoms count as bonded within 1.22 times the sum of their covalent radii plus 0.1 Å, and hollows of different stacking aren't told apart. Wavenumbers are with the slab held still, so by the reduced mass the stretch of a bond to one of its atoms is too low, by up to about half where that atom is much the lighter. The layer is held still too, so the stretch of a heavy atom's bond to one of its light atoms can be several times too low. The layer's copies are spectators, and whatever the equation names is added to them. Every structure has that same count, which stay whole on the slab but are arranged anew, and its energy is taken against the layer alone, as its own search arranged it, which needn't be the lowest way. What is added can squeeze the spectators into the rest of a small cell, which can cost more than on a wide face at this coverage. Only a metal atom that is added, bare or in a complex, may bond to spectators, and not if one of its ligands is their like. Any other bond to one counts as another species, and so as another step. Whether such a layer would form, or last at a process's temperature, isn't tested here. Each reactant and product is at its lowest found, in a cell of its own with the whole layer.", "the_layer_alone_in_rev-vdW-DF2": {"copies_by_their_bonds": {"C to 1 Ir (×5)": 3}}, "search": "The learned potential PET-MAD began 18 scans and 40 guesses with the bonds half made, tried tops in 112 further arrangements of the spectators, and refined the lowest. DFT tried 3 of its lowest paths, and a lower one may exist. Moves between sites, of the spectators too, are taken to be faster than the step.", "known_errors": ["Against 15 barriers of small molecules on Ru, Rh, Ir and NiAl, derived from measurements (three are those of functionals that match molecular beams, one of them RPBE), the mean absolute error was 0.41 eV (46% of the mean size) in rev-vdW-DF2, 0.50 (55%) in r²SCAN+rVV10, 0.35 (39%) in optB88-vdW and 0.16 (18%) in RPBE. On average rev-vdW-DF2 put the 7 from the gas 0.56 eV (77%) too low, the 5 splittings on the surface 0.29 eV (31%) too low and the 3 recombinations 0.28 eV (22%) too high. In rev-vdW-DF2, 29 differences between them of over 0.2 eV (0.87 on average) were 58% off, and 86% had the right sign. So rev-vdW-DF2 missed our pass mark (0.2 eV and 25%, with differences under 50% off and 85% right in sign). RPBE met it. Trends between faces are barely tested. No measured case had a halogen, a precursor or a large ligand, or was on Mo or a silicide.", "That check is of clean faces. Among spectators only two values were checked, water's binding among O on Ru and CO's barrier to burning among O on Rh (with 0.44 of a layer, against the measured 0.5), and the mean absolute error was 0.18 eV (20% of the mean size) in rev-vdW-DF2, 0.33 (37%) in r²SCAN+rVV10, 0.18 (21%) in optB88-vdW and 0.27 (30%) in RPBE. These are too few for a pass.", "A lower arrangement may exist. A fragment that is no step's reactant has seldom had such a start.", "Of 161 random states and tops on covered faces, a search twice as long from another seed found one lower by over 0.1 eV for 29 (18%), by 1.12 eV at most, and only a higher one for 25. It found one for 1 of the 2 that had none.", "In 14 random cases with no spin in the narrower cells, VASP's r²SCAN+rVV10 gave the saddles' heights over their two ends within 0.008 eV of this program's on average (1.0% of their mean size), and 0.04 eV at worst."], "outcome": "The top is a saddle that was converged on DFT's forces, with a negative curvature along its mode. DFT relaxations from its two sides gave the structures before and after it. Those could stop at 0.05 eV/Å, so either may be a shelf and no true minimum.", "top_above_the_reactants_eV": {"covered": {"rev-vdW-DF2": 0.64, "r²SCAN+rVV10": 0.65, "optB88-vdW": 0.73}, "clean": {"rev-vdW-DF2": 0.66, "r²SCAN+rVV10": 0.7, "optB88-vdW": 0.75, "RPBE": 0.69}}, "top_above_the_free_molecule_eV": {"covered": {"rev-vdW-DF2": 0.02, "r²SCAN+rVV10": -0.15, "optB88-vdW": 0.0, "RPBE": 1.05, "range": "1.20 eV, 393% of their mean size (0.17 eV without RPBE)", "signs": "differ, but only by RPBE's"}, "clean": {"rev-vdW-DF2": -0.12, "r²SCAN+rVV10": -0.3, "optB88-vdW": -0.08, "RPBE": 0.72}}, "top_above_the_products_eV": {"covered": {"rev-vdW-DF2": 0.82, "r²SCAN+rVV10": 0.94, "optB88-vdW": 0.86, "RPBE": 0.64, "range": "0.30 eV, 37% of their mean size (0.12 eV without RPBE)"}, "clean": {"rev-vdW-DF2": 0.91, "r²SCAN+rVV10": 1.06, "optB88-vdW": 0.92, "RPBE": 0.69}}, "reaction_energy_eV": {"covered": {"rev-vdW-DF2": -0.18, "r²SCAN+rVV10": -0.29, "optB88-vdW": -0.13, "signs": "differ, but only by RPBE's"}, "clean": {"rev-vdW-DF2": -0.24, "r²SCAN+rVV10": -0.35, "optB88-vdW": -0.18, "RPBE": 0.0}}, "rise_of_the_top_from_the_clean_face_eV": {"rev-vdW-DF2": 0.14, "r²SCAN+rVV10": 0.15, "optB88-vdW": 0.08, "RPBE": 0.33, "range": "0.25 eV, 143% of their mean size (0.07 eV without RPBE)", "signs": "agree"}, "rates": {"about": "By transition-state theory, at kT/h over the highest in free energy of the top and the two sides, with no tunnelling, diffusion or count of equivalent paths. Where two fragments meet, a constant is per site, and is to be multiplied by both coverages. The adsorbate's atoms vibrate harmonically on a rigid slab, with imaginary modes and those under 50 cm⁻¹ raised to that, which understates the entropy of what is loosely bound. They leave out the layer's own vibrations and the entropy of its arrangements.", "°C": [200, 300, 400], "forward": {"rev-vdW-DF2_zero_point_change_to_the_top_eV": -0.16, "rev-vdW-DF2_prefactor_over_the_top_at_300_°C_per_s": "2.9e+12", "log10_rate_constant_per_s": {"rev-vdW-DF2": [7.2, 8.2, 8.9], "r²SCAN+rVV10": [7.1, 8.1, 8.8], "optB88-vdW": [6.3, 7.4, 8.2], "RPBE": [6.5, 7.6, 8.3], "range": [0.9, 0.8, 0.7], "range_without_RPBE": [0.9, 0.8, 0.7]}}, "backward": {"rev-vdW-DF2_zero_point_change_to_the_top_eV": -0.04, "rev-vdW-DF2_prefactor_over_the_top_at_300_°C_per_s": "2.8e+13", "log10_rate_constant_per_s": {"rev-vdW-DF2": [5.0, 6.6, 7.6], "r²SCAN+rVV10": [3.8, 5.5, 6.8], "optB88-vdW": [4.7, 6.3, 7.4], "RPBE": [7.0, 8.2, 9.0], "range": [3.2, 2.7, 2.2], "range_without_RPBE": [1.2, 1.1, 0.8]}}, "from_the_gas": {"about": "Of an ideal gas that is trapped at every collision, and then either leaves or takes this step, on 15 sites a nm². It assumes a free way to where the path begins, which may be a ready hole in the layer, so the real chance may be orders of magnitude lower.", "collisions_per_site_and_s_at_10_Pa": [12000.0, 11000.0, 10000.0], "log10_chance_per_collision_if_the_way_in_is_free": {"rev-vdW-DF2": [-3.1, -3.2, -3.1], "r²SCAN+rVV10": [-1.4, -1.7, -1.9], "optB88-vdW": [-2.9, -3.0, -3.0], "RPBE": [-14.1, -12.3, -10.9], "range": [12.7, 10.6, 9.0], "range_without_RPBE": [1.7, 1.5, 1.2]}}}, "in_rev-vdW-DF2": {"apart": {"CH3CH2OH*": "no bond to the slab", "CH3CHOH*": "C to 1 Ir", "H*": "H to 1 Ir"}, "along_the_path": {"before": {"eV_against_the_top_on_the_structures_mesh": -0.7, "parting_C5–H7_Å": 1.11, "bonded": "no bond to the slab"}, "top": {"eV_against_the_top_on_the_structures_mesh": 0.0, "parting_C5–H7_Å": 1.54, "bonded": "C to 1 Ir; H to 1 Ir"}, "after": {"eV_against_the_top_on_the_structures_mesh": -0.52, "parting_C5–H7_Å": 2.4, "bonded": "C to 1 Ir; H to 3 Ir"}}, "at_the_top": {"bonds_to_the_slab_Å": {"C5–Ir(s)": [2.4], "H7–Ir(s)": [1.65]}, "own_bonds_Å": {"C1–H2": 1.1, "C1–H3": 1.1, "C1–H4": 1.1, "C1–C5": 1.51, "C5–H6": 1.1, "C5–O8": 1.39, "O8–H9": 0.99}, "bader_charge_e": 0.03, "bader_charges_e": {"C1": 0.03, "H2": 0.02, "H3": 0.01, "H4": 0.01, "C5": 0.45, "H6": 0.06, "H7": 0.01, "O8": -1.08, "H9": 0.53}, "work_function_eV": {"the_layer_alone": 4.01, "with_it": 3.92}, "wavenumbers_cm-1": "807i 63 70 80 208 226 239 394 435 504 565 855 924 1003 1074 1147 1251 1337 1363 1419 1430 1944 2927 2972 2994 3013 3238", "to_the_nearest_spectators_Å": ["H6–H(l) 2.56", "O8–H(l) 2.75", "H9–H(l) 2.84"], "structure_Å": "C1 0.00 0.00 3.24; H2 -0.14 1.03 2.88; H3 1.08 -0.22 3.27; H4 -0.41 -0.08 4.26; C5 -0.74 -0.96 2.34; H6 -1.80 -0.70 2.24; H7 0.35 -0.76 1.27; O8 -0.54 -2.27 2.75; H9 -1.00 -2.85 2.09; Ir(s) -0.63 -0.82 -0.05; H(l) -3.99 0.57 2.61; H(l) 1.33 -4.26 2.41; H(l) -1.86 -5.54 2.42"}}, "notes": ["CH3CH2OH* is bound differently on the clean face (O to 1 Ir), so the two faces' values are of unlike states.", "Some of the clean face's values are from a cell of another width.", "In RPBE the reactant lies above the free molecule at this structure, so barriers and rates from that state mean little there."], "doubts": ["The barrier to getting through the layer from the gas has no estimate here, and may be what limits this step."], "run_times": ["a search for a fragment's layers with the learned potential PET-MAD (241 atoms): 2,875 s on 16 vCPUs (AMD EPYC).", "anneals by molecular dynamics, and relaxations with a learned potential, and not DFT (189 atoms): 151 s on one shared H100.", "relaxations with a learned potential, and not DFT (189 atoms): 2 s on one shared H100.", "rev-vdW-DF2 relaxation of a slab in our DFT code, 4 runs (189 atoms): 233 to 504 s each on 16 vCPUs (AMD EPYC).", "a run of our DFT code that needed more memory, 2 runs (189 to 198 atoms): 244 to 253 s each on 16 vCPUs (AMD EPYC).", "rev-vdW-DF2 single point on a slab in our DFT code, with a search for lower electronic states, 2 runs (189 to 198 atoms): 839 to 898 s each on 32 vCPUs (AMD EPYC).", "a search for a fragment's poses with the learned potential PET-MAD (159 atoms): 1,469 s on 16 vCPUs (Intel Xeon).", "a search for a step's saddles with the learned potential PET-MAD, 2 runs (159 to 198 atoms): 2,035 to 4,200 s each on 16 vCPUs (AMD EPYC, Intel Xeon).", "a search for a fragment's poses among spectators with the learned potential PET-MAD (198 atoms): 877 s on 16 vCPUs (AMD EPYC).", "rev-vdW-DF2 search for a saddle and its ends in our DFT code, with the learned potential PET-MAD choosing the steps (198 atoms): 6,003 s on 16 vCPUs (Intel Xeon).", "r²SCAN+rVV10 single point on a slab in our DFT code, with a search for lower electronic states, 2 runs (189 to 198 atoms): 682 to 1,558 s each on 16 vCPUs (AMD EPYC).", "optB88-vdW single point on a slab in our DFT code, with a search for lower electronic states, 2 runs (189 to 198 atoms): 251 to 272 s each on 16 vCPUs (AMD EPYC).", "RPBE single point on a slab in our DFT code, with a search for lower electronic states, 2 runs (189 to 198 atoms): 181 to 232 s each on 16 vCPUs (AMD EPYC).", "rev-vdW-DF2 single point on a slab in our DFT code, with a search for lower electronic states (189 atoms): 160 s on 16 vCPUs (AMD EPYC).", "rev-vdW-DF2 force constants of an adsorbate by finite differences in our DFT code, 2 runs (198 atoms): 1,516 to 2,333 s each on 16 vCPUs (AMD EPYC, Intel Xeon)."]}